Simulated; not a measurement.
{"formula": "Sr2ScSb2", "space_group": "Ibam", "property": "refractive index and optical absorption", "method": {"name": "r²SCAN+rVV10 by independent particles, moved to HSE06's gap, without excitons, local fields, phonons or spin–orbit coupling", "program": "dft", "known_error": "We have no test on magnets, and in our tests on 54 other crystals with direct gaps over 1.2 eV, it missed the refractive index measured below the gap by 3% on average."}, "notes": ["In a magnet one shift for all transitions is crude, and those within an ion's own shell, which colour many such crystals, are missing. If p, d or f levels of Sb form a band edge, spin–orbit coupling mixes them, which can brighten a weak or forbidden transition, though not one that parity forbids, and can shrink the spread between polarisations.", "The onsets share the error of HSE06's gap. We have no test on such magnets, and in our tests on 44 magnetic insulators of 3d metals HSE06 missed the measured gap by 0.7 eV on average.", "The remaining notes are on the crystal's structure and ground state.", "r²SCAN+rVV10 can choose the wrong magnetic order, or give one to a crystal that really has none."], "caution": "The crystal's structure or ground state is in some doubt; see the notes after the results.", "values": {"refractive_index_at_long_wavelengths": 3.19, "electronic_permittivity": 10.2, "refractive_index_at_589_nm": 3.14, "refractive_index_at_589_nm_by_polarisation": {"along a": 3.1, "along b": 3.09, "along c": 3.34}, "birefringence_at_long_wavelengths": 0.347, "birefringence_at_589_nm": 0.25, "abbe_number": null, "onset_of_direct_absorption_at_1_per_μm_eV": 0.76, "onset_above_band_gap_eV": 0.36, "onset_of_direct_absorption_at_10_per_μm_eV": 1.27, "direct_absorption_at_589_nm_per_μm": 14, "efficiency_of_an_ideal_solar_cell_0.5_μm_thick_by_direct_absorption_percent": 7.9}, "structure": {"cell": {"a": 7.57, "b": 13.658, "c": 6.709}, "sites": [["Sr", "8j", 0.173, 0.3545, 0], ["Sc", "4a", 0, 0, 0.25], ["Sb", "8j", 0.2336, 0.1137, 0]], "relaxed_in": "r²SCAN+rVV10", "starting_structure": "a calculated one from the Alexandria database"}, "ground_state": {"method": "r²SCAN+rVV10", "program": "dft", "energy_above_hull_meV_per_atom": 74, "magnetic_order": "antiferromagnetic"}, "notes_on_the_results": {"notes": ["Every transition is moved up by 0.38 eV, which makes the least direct gap 0.76 eV, as in HSE06. The band gap in HSE06 is 0.40 eV, and without phonons nothing is absorbed between the two.", "The transition across r²SCAN+rVV10's least direct gap is weak: its Kane energy 2|p|²/m is 0.10 eV, as a mean over polarisations (0.30 along a, 0.00 along b and 0.00 along c). The first transition at that point whose mean Kane energy is 1 eV or more lies 2.56 eV higher.", "Some polarisation reaches 1 per μm at 0.76 eV, and at 0.91 eV all of them do, a spread of 0.15 eV. By axis, it is first reached at 0.76 eV along a, 0.91 eV along b and 0.80 eV along c.", "Up to 8 eV, the mean ε₂, smoothed by 0.1 eV, has peaks of 4.6 at 1.3 eV and 10 at 3.8 eV.", "Light of 589 nm lies above the direct gap, so the index there is the real part of a complex one, which we haven't tested and which can change fast with the wavelength. The mean index doesn't rise from 656 nm to 486, where it is 3.18 and 3.15, so it has no Abbe number.", "Sunlight (AM1.5G) offers 67.0 mA/cm² above the band gap of 0.40 eV, of which a film 500 nm thick on a mirror, with no reflection at its front, absorbs 56.7 by direct transitions. With only the radiative loss of a perfect absorber with that gap, a film's efficiency would be 7.9%.", "The remaining notes are on the crystal's structure and ground state.", "Calculated moments can open a gap as narrow as this crystal's in one that is really a metal, as r²SCAN's do in TaSe₂, though a real gap may also be wider."]}, "run_times": {"this_property": ["HSE06 single point with band energies, 3 runs (20 atoms, 12 k-points, spin-polarised): from 54 s (bands at 8 k-points) to 63 s (bands at 9 k-points) on 32 vCPUs (AMD EPYC), summing to 2.9 min.", "r²SCAN+rVV10 single point with independent-particle optics (20 atoms, 128 k-points, 300 bands, k·p interpolation between the k-points, spin-polarised): 3.5 min on 16 vCPUs (AMD EPYC).", "r²SCAN+rVV10 single point with independent-particle optics (20 atoms, 128 k-points, 1 k-point for the optics, 87 empty bands, spin-polarised): 2.3 min on 16 vCPUs (AMD EPYC).", "Together these used 3.1 vCPU-hours."]}}